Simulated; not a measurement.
{"step": "SiHI* → SiI* + H*", "face": "Ti₅Si₃(0001)", "about": "Part of a network of reactions for the thermal atomic layer deposition of Ti5Si3 on itself. The slab was cut from the crystal at rev-vdW-DF2's lattice (a = 7.444, c = 5.105 Å), and is 7.7 Å thick, with its lowest 53% of atoms held and Si and Ti outermost. In rev-vdW-DF2 it had the lowest surface energy of 13 endings of 3 low-index faces that aren't polar, each in its smallest cell, at chemical potentials midway between those of the film's equilibria with its two neighbouring solids. It's a magnet in rev-vdW-DF2, with up to 0.3 μB on an atom, and the learned potentials that proposed its structures take no spin. In rev-vdW-DF2's tests of this slab with Cl, CO and an adatom, a finer k-mesh than the energies' moved an energy of adsorption by up to 0.005 eV (0.2%), and more held layers by 0.08 eV (3.8%), where the percentages are of those energies' mean size. The moments lie in the slab's held underside, and the calculated crystal has none. They vary by a few μB a cell with the method and the k-mesh, at little cost in energy. r²SCAN+rVV10 would make the clean slab a stronger magnet, and 10 meV an atom lower than without spin, but that state isn't used.", "method": "Plane-wave PAW DFT in our DFT code. rev-vdW-DF2 made the structures and vibrations, from starts that learned potentials proposed, and r²SCAN+rVV10, optB88-vdW and RPBE are single points on those structures. optB88-vdW is close kin to rev-vdW-DF2, so their agreement shows little, and RPBE has no dispersion, so it binds large fragments too weakly. A star marks what is adsorbed. Each fragment is alone in its cell on a clean face, where a film that grows is crowded and rough. Energies are electronic, with no zero-point energy unless they say so. The slab is Ti54Si36, with its lowest 48 atoms held, in a cell of 1.44 nm² by 25 Å, with a dipole correction. Its k-mesh is 2×2 shifted for structures and 3×3 shifted for energies, which are extrapolated from a Gaussian smearing of 0.2 eV. Each energy had a search for lower electronic states. rev-vdW-DF2's also tested for a magnet, and the other methods have spin only where it found one. Wavenumbers are with the slab held still, so by the reduced mass the stretch of a bond to one of its atoms is too low, by up to about half where that atom is much the lighter. Reactants and products are each at their lowest found, and apart, from runs that aren't among those timed here. Atoms count as bonded within 1.22 times the sum of their covalent radii plus 0.1 Å, and hollows of different stacking aren't told apart.", "search": "The learned potential PET-MAD began 18 scans and 40 guesses with the bonds half made, and refined the lowest, which it also tried at 24 other places. Another learned potential climbed from 32 copies of the lowest tops. DFT tried 3 of the lowest paths, and a lower one may exist. Moves between sites and conformers are taken to be faster than the step. One calculator jumped between all these structures, which is the likely cause of any warning on its trajectory's energy.", "known_errors": ["Against 15 barriers of small molecules on Ru, Rh, Ir and NiAl, derived from measurements (three are those of functionals that match molecular beams, one of them RPBE), the mean absolute error was 0.41 eV (46% of the mean size) in rev-vdW-DF2, 0.50 (55%) in r²SCAN+rVV10, 0.35 (39%) in optB88-vdW and 0.16 (18%) in RPBE. On average rev-vdW-DF2 put the 7 from the gas 0.56 eV (77%) too low, the 5 splittings on the surface 0.29 eV (31%) too low and the 3 recombinations 0.28 eV (22%) too high. In rev-vdW-DF2, 29 differences between them of over 0.2 eV (0.87 on average) were 58% off, and 86% had the right sign. So rev-vdW-DF2 missed our pass mark (0.2 eV and 25%, with differences under 50% off and 85% right in sign). RPBE met it. Trends between faces are barely tested. No measured case had a halogen, a precursor or a large ligand, or was on Mo or a silicide.", "A random 162 steps were searched again on PET-MAD alone, about three times as hard and from another seed. In rev-vdW-DF2 its top was over 0.1 eV lower (about 14% of a typical barrier) in 24, and that much higher in 11. Only 10 of the lower ones were converged saddles that lead to the products, and those were at most 0.5 eV lower.", "As a test of the program alone, VASP made r²SCAN+rVV10 single points on the same structures for 1099 steps of smaller fragments without spin. Its barriers differed from our DFT code's by a mean 0.004 eV (0.6% of their mean size), and by at most 0.03."], "outcome": "The top is a saddle that was converged on DFT's forces, with a negative curvature along its mode. DFT relaxations from its two sides gave the structures before and after it. Those could stop at 0.05 eV/Å, so either may be a shelf and no true minimum.", "top_above_the_reactants_eV": {"rev-vdW-DF2": 0.88, "r²SCAN+rVV10": 0.98, "optB88-vdW": 0.91, "RPBE": 0.98, "range": "0.10 eV, 11% of their mean size (0.10 eV without RPBE)"}, "reaction_energy_eV": {"rev-vdW-DF2": -0.58, "r²SCAN+rVV10": -0.6, "optB88-vdW": -0.54, "RPBE": -0.52, "range": "0.08 eV, 14% of their mean size (0.06 eV without RPBE)", "signs": "agree"}, "rates": {"about": "By transition-state theory, at kT/h over the highest in free energy of the top and the two sides, with no tunnelling, diffusion or count of equivalent paths. Where two fragments meet, a constant is per site, and is to be multiplied by both coverages. The adsorbate's atoms vibrate harmonically on a rigid slab, with imaginary modes and those under 50 cm⁻¹ raised to that, which understates the entropy of what is loosely bound.", "°C": [200, 300, 400], "forward": {"rev-vdW-DF2_zero_point_change_to_the_top_eV": -0.05, "rev-vdW-DF2_prefactor_over_the_top_at_300_°C_per_s": "1.4e+13", "log10_rate_constant_per_s": {"rev-vdW-DF2": [4.3, 5.9, 7.0], "r²SCAN+rVV10": [3.2, 5.0, 6.3], "optB88-vdW": [3.9, 5.6, 6.8], "RPBE": [3.3, 5.0, 6.3], "range": [1.1, 0.9, 0.7], "range_without_RPBE": [1.1, 0.9, 0.7]}}, "backward": {"rev-vdW-DF2_zero_point_change_to_the_top_eV": -0.05, "rev-vdW-DF2_prefactor_over_the_top_at_300_°C_per_s": "9.5e+12", "log10_rate_constant_per_s": {"rev-vdW-DF2": [-2.1, 0.6, 2.5], "r²SCAN+rVV10": [-3.5, -0.5, 1.5], "optB88-vdW": [-2.1, 0.6, 2.4], "RPBE": [-2.5, 0.2, 2.2], "range": [1.4, 1.1, 1.0], "range_without_RPBE": [1.4, 1.1, 1.0]}}}, "in_rev-vdW-DF2": {"apart": {"SiHI*": "Si to 3 Ti; H to 1 Ti; I to 1 Ti", "H*": "H to 3 Ti", "SiI*": "Si to 1 Si and 3 Ti; I to 1 Ti"}, "along_the_path": {"before": {"eV_against_the_top_on_the_structures_mesh": -0.86, "parting_Si1–H2_Å": 1.59, "bonded": "Si to 3 Ti; H to 1 Ti; I to 1 Ti"}, "top": {"eV_against_the_top_on_the_structures_mesh": 0.0, "parting_Si1–H2_Å": 2.91, "bonded": "Si to 3 Ti; H to 1 Si and 1 Ti; I to 1 Ti"}, "after": {"eV_against_the_top_on_the_structures_mesh": -0.14, "parting_Si1–H2_Å": 3.35, "bonded": "Si to 3 Ti; H to 1 Si and 2 Ti; I to 1 Ti"}}, "at_the_top": {"bonds_to_the_slab_Å": {"Si1–Ti(s)": [2.48, 2.53, 2.67], "H2–Si(s)": [1.64], "H2–Ti(s)": [1.92], "I3–Ti(s)": [2.88]}, "own_bonds_Å": {"Si1–I3": 2.61}, "bader_charge_e": -1.44, "bader_charges_e": {"Si1": -0.42, "H2": -0.59, "I3": -0.43}, "work_function_eV": {"clean": 4.54, "with_it": 4.72}, "d_band_centre_of_the_bonded_atoms_when_clean_eV": 0.95, "moment_of_the_cell_μB": {"clean": 2.07, "with_it": 1.6}, "largest_move_of_a_slab_atom_Å": 0.13, "wavenumbers_cm-1": "369i 39 55 92 145 200 290 1048 1332", "structure_Å": "Si1 0.00 0.00 1.60; H2 1.73 -2.24 0.92; I3 2.09 1.04 2.77; Ti(s) 0.20 -1.81 -0.16; Ti(s) -1.46 0.97 -0.15; Ti(s) 1.80 0.98 -0.10; Si(s) 2.73 -1.44 -0.10"}}, "doubts": ["Some of these results are doubtful; see the notes after them."], "notes_on_the_results": {"doubts": ["SiHI* has no spin in r²SCAN+rVV10, which would make the slab a stronger magnet. Its energy includes rev-vdW-DF2's change with spin less the clean slab's, of -0.01 eV.", "SiHI* had the program's warning on its electronic state: unconfirmed state.", "H* has no spin in r²SCAN+rVV10, which would make the slab a stronger magnet. Its energy includes rev-vdW-DF2's change with spin less the clean slab's, of -0.03 eV.", "H* had the program's warning on its electronic state: changed order, unconfirmed state.", "SiI* has no spin in r²SCAN+rVV10, which would make the slab a stronger magnet. Its energy includes rev-vdW-DF2's change with spin less the clean slab's, of -0.01 eV.", "SiI* had the program's warning on its electronic state: unconfirmed state.", "The top has no spin in r²SCAN+rVV10, which would make the slab a stronger magnet. Its energy includes rev-vdW-DF2's change with spin less the clean slab's, of 0.00 eV.", "The top had the program's warning on its electronic state: unconfirmed state."]}, "run_times": ["a search for a fragment's poses with the learned potential PET-MAD (93 atoms): 224 s on 16 vCPUs (AMD EPYC).", "a search for a step's saddles with the learned potential PET-MAD (93 atoms): 1,220 s on 16 vCPUs (Intel Xeon).", "rev-vdW-DF2 search for a saddle and its ends in our DFT code, with the learned potential PET-MAD choosing the steps, 2 runs (93 atoms): 2,572 to 4,246 s each on 16 vCPUs (AMD EPYC, Intel Xeon).", "rev-vdW-DF2 relaxation of a slab in our DFT code (90 atoms): 360 s on 16 vCPUs (AMD EPYC).", "rev-vdW-DF2 single point on a slab in our DFT code, with a search for lower electronic states, 5 runs (90 to 93 atoms): 38 to 9,352 s each on 16 vCPUs (AMD EPYC, Intel Xeon).", "r²SCAN+rVV10 single point on a slab in our DFT code, with a search for lower electronic states, 2 runs (90 to 93 atoms): 334 to 434 s each on 16 vCPUs (Intel Xeon).", "optB88-vdW single point on a slab in our DFT code, with a search for lower electronic states, 2 runs (90 to 93 atoms): 889 to 959 s each on 16 vCPUs (AMD EPYC).", "RPBE single point on a slab in our DFT code, with a search for lower electronic states, 2 runs (90 to 93 atoms): 1,175 to 3,371 s each on 16 vCPUs (AMD EPYC, Intel Xeon).", "searches for saddles and their ends with a learned potential, and not DFT (93 atoms): 22 s on one shared H100.", "rev-vdW-DF2 force constants of an adsorbate by finite differences in our DFT code (93 atoms): 1,400 s on 16 vCPUs (Intel Xeon)."]}